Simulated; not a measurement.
{"formula": "Pd3InSn2", "space_group": "P2_1/m", "property": "optical response and colour of a metal", "method": {"name": "r²SCAN", "program": "dft", "known_error": "In our tests on 21 metals, its reflectance near 633 nm missed the measured one by 4 percentage points in the median, but by 19 to 28 in copper, TiN and AuAl₂, and in an earlier test by 38 in VN."}, "notes": ["The spectrum is that of independent particles, without local fields or spin–orbit coupling. The free electrons' damping isn't calculated, but taken as 0.1 eV. The transitions between bands are smeared by 0.1 eV, and their lifetimes, which would smooth peaks and dips, are left out.", "A reflectance is a flat surface's at normal incidence, and the colour is that of its mirror reflection in daylight. They and ε are means over polarisations. The film is free-standing and has that mean ε, and the sunlight is AM1.5G. The sphere is far smaller than the wavelength, and a value for a range is a mean over photon energy. The dip is the lowest clear local minimum from 390 to 750 nm, and its place is only rough.", "The lowest plasmon is taken as the first energy at which ε₁ rises through zero with an ε₂ under 2, or under 5 if that zero is sharp. The strongest peak of energy loss can lie far higher. Over 8 eV ε₁ often grazes zero, so the plasmon can be many eV wide, and another zero could have counted. Its energy hasn't been tested against measurement."], "values": {"unscreened_plasma_energy_of_free_electrons_eV": 5.71, "least_unscreened_plasma_energy_over_polarisations_eV": 3.27, "polarisation_of_plasmon_and_onset": "in the direction in which the crystal conducts best", "lowest_plasmon_eV": 13.08, "interband_onset_eV": null, "reflectance_percent": {"450 nm": 59, "550 nm": 55, "633 nm": 58, "650 nm": 59}, "permittivity_at_633_nm": {"ε1": -4.8, "ε2": 14}, "dip_in_reflectance": {"wavelength_nm": 520, "reflectance_percent": 54}, "interband_ε2": {"0.5 eV": 68, "0.75 eV": 42, "1 eV": 27, "1.25 eV": 21, "1.5 eV": 18, "2 eV": 14, "3 eV": 11, "5 eV": 7.3}, "plasmonic_quality_−ε1/ε2_at_633_nm": 0.33, "colour_CIELAB": {"L*": 79, "a*": 4, "b*": -2, "C*": 4}, "sunlight_absorbed_by_an_opaque_piece_percent": 34, "daylight_through_a_10_nm_film_percent": 29, "width_of_hyperbolic_range_eV": 0.0, "absorption_of_a_small_sphere_in_water_um2_per_um3": {"400 to 700 nm": 17, "700 to 1350 nm": 5.0}, "mean_interband_ε2_from_800_to_2500_nm": 32}, "structure": {"cell": {"a": 7.461, "b": 4.313, "c": 7.731, "beta": 108.77}, "sites": [["Pd", "2e", 0.1176, 0.25, 0.1227], ["Pd", "2e", 0.2437, 0.25, 0.4984], ["Pd", "2e", 0.3679, 0.25, 0.8744], ["In", "2e", 0.5283, 0.25, 0.3338], ["Sn", "2e", 0.7406, 0.25, 0.9856], ["Sn", "2e", 0.9752, 0.25, 0.6766]], "relaxed_in": "r²SCAN", "starting_structure": "a calculated one from the Alexandria database"}, "ground_state": {"method": "r²SCAN", "program": "dft", "energy_above_hull_meV_per_atom": 75, "magnetic_order": "none"}, "notes_on_the_results": {"notes": ["The free electrons' plasma energy is 5.71 eV (7.0 along b, 6.2 at 5° from a and 3.3 nearly perpendicular to the ab plane). The plasmon is given for light polarised in the direction in which the crystal conducts best. With the transitions between bands, the lowest plasmon lies at 13.08 eV, where that polarisation's ε₁ rises through zero and ε₂, with the free electrons' part, is 1.2.", "For light polarised in the direction in which the crystal conducts best, the ε₂ of the transitions between bands is already over 1 at 0.3 eV, the lowest energy that is looked at, so no onset is given. A clear window, in which it stays under 1 just above the plasmon, is looked for only where the plasmon lies under 5 eV.", "At 633 nm, by axis, ε is −10 + 14i along b, −9.8 + 14i along a and 5.5 + 15i perpendicular to the ab plane. Depending on the polarisation, the reflectance runs from 45 to 66%, a contrast of 21 points.", "The absorption of a small sphere of it in water has no strong, clear peak between 0.5 and 5 eV, but rises to 70 μm² per μm³ by 5 eV. The sphere's plasmon needs ε₁ near −3.5 and a small ε₂.", "From 1.64 eV to 2.62 eV, ε₁ is negative for one polarisation and positive for another. But to count as hyperbolic it has to be larger in size than ε₂ in both, and no such range is 0.05 eV wide. Within that stretch it comes nearest at 2.16 eV, where ε is −7.3 + 13i along b and 6.2 + 17i perpendicular to the ab plane.", "The remaining notes are on the crystal's structure and ground state.", "Another structure of this formula, one from Alexandria in space group Cmcm, lies 40 meV per atom below the crystal."]}, "run_times": {"this_property": ["r²SCAN single point with independent-particle optics (12 atoms, 250 k-points, 196 bands, k·p interpolation between the k-points): 1.9 min on 16 vCPUs (Intel Xeon)."]}}